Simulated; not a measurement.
{"formula": "Li14P2O3N6", "space_group": "P-3", "property": "Seebeck coefficient against doping and temperature", "of": {"carriers": "holes"}, "method": {"name": "Boltzmann equation at a constant relaxation time, on r²SCAN's bands with spin–orbit coupling", "program": "The DFT code and BoltzTraP2 26.3.1", "known_error": "In our only tests with gaps over 1 eV in r²SCAN, on three oxides and TiCoSb, whose gaps reach 2.2 eV, it fell short of all 14 measured coefficients, typically by a third."}, "notes": ["BoltzTraP2 interpolated the bands from 187 k-points that symmetry leaves distinct, and misses further points near the edges by about 1 meV.", "Each mass is that of one parabolic band with as many holes and the same conductivity or Seebeck coefficient.", "While one sign of carrier conducts, the coefficient depends on how the relaxation time changes with energy, and not on its length. The second set of values has scattering in proportion to the density of states, which in doped crystals missed measurements by more, nearly always falling short, and sometimes had the wrong sign.", "Doping only moves the Fermi level in the static crystal's bands, which is crude at 10²¹ per cm³. Phonon drag and polarons are left out, and whether the crystal can be so doped or so heated isn't calculated.", "The remaining notes are on the crystal's structure and ground state.", "The gap in r²SCAN is typically 20 to 30% too narrow, by our tests."], "caution": "Some of these results are doubtful; see the notes after them.", "structure": {"cell": {"a": 5.633, "c": 7.966}, "sites": [["Li", "2c", 0, 0, 0.2503], ["Li", "6g", 0.0452, 0.3526, 0.0893], ["Li", "6g", 0.0809, 0.7035, 0.4087], ["P", "2d", "1/3", "2/3", 0.7274], ["O", "1a", 0, 0, 0], ["O", "2d", "1/3", "2/3", 0.9472], ["N", "6g", 0.0698, 0.694, 0.6748]], "relaxed_in": "r²SCAN", "starting_structure": "a calculated one from the Materials Project"}, "values": {"net_doping_per_cm3": [1e+18, 1e+19, 1e+20, 1e+21], "seebeck_coefficient_microvolt_per_K": {"300 K": [791, 593, 395, 199], "600 K": [836, 637, 439, 238], "900 K": [850, 652, 453, 252]}, "seebeck_coefficient_with_scattering_by_density_of_states_microvolt_per_K": {"300 K": [778, 580, 384, 202], "600 K": [862, 664, 466, 269], "900 K": [881, 683, 484, 284]}, "seebeck_coefficient_by_axis_microvolt_per_K": {"a": {"300 K": [792, 594, 396, 199], "600 K": [836, 638, 439, 239], "900 K": [850, 652, 453, 252]}, "c": {"300 K": [730, 532, 334, 142], "600 K": [778, 580, 382, 181], "900 K": [809, 611, 413, 214]}}, "conductivity_over_relaxation_time_1e18_per_ohm_m_s": {"300 K": [0.0087, 0.087, 0.87, 8.5], "600 K": [0.008, 0.08, 0.79, 7.8], "900 K": [0.0073, 0.073, 0.73, 7.2]}, "conductivity_over_relaxation_time_by_axis_1e18_per_ohm_m_s": {"a": {"300 K": [0.013, 0.13, 1.3, 13], "600 K": [0.012, 0.12, 1.2, 12], "900 K": [0.011, 0.11, 1.1, 11]}, "c": {"300 K": [0.00041, 0.0041, 0.04, 0.32], "600 K": [0.00023, 0.0023, 0.023, 0.21], "900 K": [0.00017, 0.0017, 0.017, 0.15]}}, "fermi_level_below_the_valence_band_top_eV": {"300 K": [-0.18, -0.12, -0.06, 0.01], "600 K": [-0.4, -0.28, -0.16, -0.04], "900 K": [-0.64, -0.46, -0.28, -0.09]}, "conductivity_mass_in_electron_masses": {"300 K": [3.2, 3.2, 3.2, 3.3], "600 K": [3.5, 3.5, 3.5, 3.6], "900 K": [3.9, 3.9, 3.9, 3.9]}, "seebeck_mass_in_electron_masses": {"300 K": [10, 10, 10, 9.5], "600 K": [7.1, 7.1, 7.0, 6.6], "900 K": [5.3, 5.3, 5.2, 4.9]}, "highest_power_factor_over_relaxation_time_1e10_W_per_m_K2_s": {"300 K": 34, "600 K": 44, "900 K": 45}, "doping_at_that_power_factor_per_cm3": {"300 K": 1e+21, "600 K": 1e+21, "900 K": 1e+21}, "seebeck_coefficient_at_that_power_factor_microvolt_per_K": {"300 K": 199, "600 K": 238, "900 K": 252}, "gap_of_these_bands_eV": 4.4}, "ground_state": {"method": "r²SCAN", "program": "dft", "energy_above_hull_meV_per_atom": 0, "magnetic_order": "none"}, "notes_on_the_results": {"notes": ["The bands have a gap of 4.40 eV, against a gap of 4.40 eV without spin–orbit coupling.", "Within 0.3 eV of their top, the valence bands have maxima at a point near k = (0.67, −0.33, 0.46) (2 valleys, shared by 2 bands). Here k is in the reciprocal axes of the conventional cell. Valleys with a barrier of under 15 meV between them count as one.", "The values without an axis are for grains of all orientations side by side. It can conduct under 5% as well along c as it does at best, so the coefficient there is of little use.", "The highest power factor is sought among the dopings of 10¹⁷ to 10²¹ per cm³ that give the coefficient the carriers' own sign, and leave the Fermi level within 0.5 eV of the gap. At 300, 600 and 900 K it is still rising at one of those limits."]}, "run_times": {"this_property": ["r²SCAN+SOC single point with band energies, 3 runs (25 atoms, 48 k-points): from 4 s (bands at 3 k-points) to 45 s (bands at 186 k-points) on 16 vCPUs (AMD EPYC), summing to 57 s.", "BoltzTraP2, band interpolation and Boltzmann transport (25 atoms, 11 bands, 187 irreducible k-points): 6 s on 4 vCPUs (AMD EPYC).", "BoltzTraP2, band interpolation and search for valleys (25 atoms, 11 bands, 187 irreducible k-points): 2 s on 4 vCPUs (AMD EPYC).", "Together these used 16 vCPU-minutes."]}}